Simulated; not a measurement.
{"formula": "LaScAgAl", "space_group": "F-43m", "property": "optical response and colour of a metal", "method": {"name": "r²SCAN", "program": "dft", "known_error": "In our tests on 21 metals, its reflectance near 633 nm missed the measured one by 4 percentage points in the median, but by 19 to 28 in copper, TiN and AuAl₂, and in an earlier test by 38 in VN."}, "notes": ["The spectrum is that of independent particles, without local fields or spin–orbit coupling. The free electrons' damping isn't calculated, but taken as 0.1 eV. The transitions between bands are smeared by 0.1 eV, and their lifetimes, which would smooth peaks and dips, are left out.", "A reflectance is a flat surface's at normal incidence, and the colour is that of its mirror reflection in daylight. They and ε are means over polarisations. The film is free-standing and has that mean ε, and the sunlight is AM1.5G. The sphere is far smaller than the wavelength, and a value for a range is a mean over photon energy. The dip is the lowest clear local minimum from 390 to 750 nm, and its place is only rough.", "r²SCAN puts the filled d bands of Ag too high, so any transitions from them begin too low, in a true metal by some tenths of an eV. r²SCAN misplaces the f levels of La, so the transitions from or to them are unreliable.", "The lowest plasmon is taken as the first energy at which ε₁ rises through zero with an ε₂ under 2, or under 5 if that zero is sharp. The strongest peak of energy loss can lie far higher."], "values": {"unscreened_plasma_energy_of_free_electrons_eV": 2.59, "lowest_plasmon_eV": 4.82, "interband_onset_eV": null, "width_of_clear_window_above_plasmon_eV": 0.0, "reflectance_percent": {"450 nm": 50, "550 nm": 42, "633 nm": 49, "650 nm": 51}, "permittivity_at_633_nm": {"ε1": -1.3, "ε2": 13}, "dip_in_reflectance": {"wavelength_nm": 570, "reflectance_percent": 41}, "interband_ε2": {"0.5 eV": 49, "0.75 eV": 49, "1 eV": 30, "1.25 eV": 25, "1.5 eV": 21, "2 eV": 12, "3 eV": 15, "5 eV": 4.0}, "plasmonic_quality_−ε1/ε2_at_633_nm": 0.1, "colour_CIELAB": {"L*": 72, "a*": 5, "b*": -6, "C*": 8}, "sunlight_absorbed_by_an_opaque_piece_percent": 46, "daylight_through_a_10_nm_film_percent": 34, "absorption_of_a_small_sphere_in_water_um2_per_um3": {"400 to 700 nm": 16, "700 to 1350 nm": 6.4}, "mean_interband_ε2_from_800_to_2500_nm": 36}, "structure": {"cell": {"a": 7.293}, "sites": [["La", "4a", 0, 0, 0], ["Sc", "4b", 0.5, 0.5, 0.5], ["Ag", "4c", 0.25, 0.25, 0.25], ["Al", "4d", 0.75, 0.75, 0.75]], "relaxed_in": "r²SCAN", "starting_structure": "a calculated one from the Alexandria database"}, "ground_state": {"method": "r²SCAN", "program": "dft", "energy_above_hull_meV_per_atom": 98, "magnetic_order": "none"}, "notes_on_the_results": {"notes": ["The mean ε₁ first rises through zero at 0.35 eV, but with an ε₂ of 39 that is too damped to count as a plasmon. The lowest zero that is sharp, or has little loss, is the plasmon at 4.82 eV.", "Up to 8 eV, the mean ε₂ of the transitions between bands has local peaks of 69 at 0.6 eV, 17 at 2.7 eV, 11 at 5.4 eV and 4.1 at 7.6 eV. It is already over 1 at 0.3 eV, the lowest energy that is looked at, so no onset is given. It is over 1 at the plasmon, so no clear window, in which it would stay under 1, opens there.", "Between 0.5 and 5 eV, a small sphere of it in water absorbs with its most prominent peak at 4.72 eV, where its cross-section for each volume is 84 μm² per μm³ and ε is −0.83 + 4.4i. The sphere's plasmon needs ε₁ near −3.5 and a small ε₂."]}, "run_times": {"this_property": ["r²SCAN single point with independent-particle optics (4 atoms, 9×9×9 k-mesh, 68 bands, k·p interpolation between the k-points): 38 s on 4 vCPUs (Intel Xeon)."]}}